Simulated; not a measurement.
{"formula": "SrMgIr", "space_group": "Pnma", "property": "orbital make-up of the electronic states", "method": {"name": "r²SCAN, with Löwdin's projections of the states", "program": "our DFT code", "known_error": "In our tests on 61 crystals, our DFT code and VASP agreed within 0.05 eV on a centre and 1 point on a share nine times in ten, but another choice of orbitals often changes a share by 10 to 60% of itself, and typically moves a centre by 0.1 eV, or by 0.3 for an early metal's d and 0.7 for a metal's p."}, "notes": ["Our DFT code projects the states on free atoms' orbitals, made orthogonal by Löwdin's method, and our own script averages over energy, so counts and shares are approximate.", "A shell's centre is the mean energy of the middle 80% of its filled states, over all its element's atoms, and its marks are the means around their 10% and 90% points. Its count includes its share of the bonds, so a formally empty shell has one too.", "Energies are from the Fermi level, and states are counted down to −12 eV. A shell may have gaps between its marks, so its centre is a mean and needn't be a level. Weight in a distant band can pull a mark far out, and the centre too.", "Densities of states are of both spins, and are converged to about 5%, except beside narrow peaks and in dips. Those at the Fermi level are averaged over about 0.1 eV, so beside a steep edge they take in its tail.", "The empty d shell of Sr is projected on for the shares, and not for the counts.", "The d shell of Sr is wide enough to take in part of the neighbours' states, so its weight at the Fermi level can be too high.", "These states are calculated without spin–orbit coupling, which would split Ir 5d."], "caution": "Some of these results are doubtful; see the notes after them.", "structure": {"cell": {"a": 7.481, "b": 4.321, "c": 8.486}, "sites": [["Sr", "4c", 0.0258, 0.25, 0.1751], ["Mg", "4c", 0.1355, 0.25, 0.559], ["Ir", "4c", 0.2794, 0.25, 0.8761]], "relaxed_in": "r²SCAN", "starting_structure": "a calculated one from the Alexandria database"}, "values": {"filled_shells": {"Ir 5d": {"electrons_per_atom": 8.9, "centre_eV": -1.5, "lower_mark_eV": -2.3, "upper_mark_eV": -0.9}}, "states_at_the_fermi_level_per_eV_per_atom": 0.45, "mean_states_per_eV_per_atom_in_ranges_from_the_fermi_level": {"−1.5 to 0 eV": 1.25, "−0.3 to 0 eV": 0.49, "0 to 0.3 eV": 0.39, "0 to 1.5 eV": 0.39}, "shares_at_the_fermi_level_percent": {"Ir 5d": 35, "Sr 4d": 24, "the rest": 42}, "states_at_the_fermi_level_per_eV_per_atom_of_its_element": {"Sr 4d": 0.32, "Ir 5d": 0.46}}, "ground_state": {"method": "r²SCAN", "program": "our DFT code", "energy_above_hull_meV_per_atom": 77, "magnetic_order": "none"}, "notes_on_the_results": {"notes": ["Within 1.5 eV of the Fermi level the density of states, per eV and atom and averaged over about 0.1 eV, is highest (3.29) at −1.10 eV. It stays above half of that from −1.98 to −0.98 eV, which reaches beyond those 1.5 eV. Within 1.5 eV of the Fermi level it is lowest (0.22) at −0.75 eV.", "The rest of the states lies in shells that aren't named, such as most elements' outer s, or in no orbital, as between the atoms. At the Fermi level it is so large that the named shells are a poor description. Most metals' empty p shells aren't projected on, so their neighbours' counts and shares take in part of that weight."]}, "run_times": {"this_property": ["Our DFT code, r²SCAN single point with density of states, 2 runs (12 atoms, 200 k-points, 1,080-point k-mesh for the density of states): 22 to 33 s each on 16 vCPUs (AMD EPYC).", "Of these, the runs added for the analysis of the shells (methods run: r²SCAN) used 8.8 vCPU-minutes.", "Of these, the runs added for the analysis of the Fermi level (methods run: r²SCAN) used 5.9 vCPU-minutes.", "A calculation may also rest on runs that weren't added for it."]}}